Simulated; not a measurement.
{"material": "amorphous Si₉₀C₁₀ at 2.368 g/cm³", "nominal_atomic_percent": {"C": 10.0, "Si": 90.0}, "how_its_cells_were_made": "Learned potentials (NEPs) cooled 6 melts of about 100 atoms (starting temperature 2600 to 3100 K) at 6 to 27 K/ps, at the stated density. Of several coolings of each, the amorphous one of lowest energy was annealed by the learned potential PET-MAD. The amorphous ones were 2 from NEP89 and 4 from the NEP fitted to PBEsol. VASP, in r²SCAN+rVV10 without spin, then relaxed each glass's atoms at 0 K. Springs hindered gas molecules from forming while it was hot. The density is an input. So fast a quench leaves far more dangling bonds than a real film has, and the composition may really crystallise or unmix.", "cell": "Number 3 of 6. One cell's values scatter about the glass's.", "atoms_in_the_cell": {"C": 10, "Si": 90}, "structure": {"method": "A learned potential's quench, last relaxed in r²SCAN+rVV10 by our DFT code.", "cubic_cell_side_angstrom": 12.291, "positions_angstrom": {"C": [[7.66, 11.92, 7.53], [8.23, 8.85, 9.96], [11.57, 6.44, 6.61], [6.97, 6.3, 8.99], [10.52, 10.76, 6.84], [8.9, 8.13, 7.23], [5.96, 9.03, 7.68], [7.54, 10.3, 5.33], [9.21, 9.76, 9.68], [11.66, 8.59, 8.73]], "Si": [[1.5, 0.92, 0.42], [11.32, 6.51, 4.69], [9.99, 10.95, 1.96], [11.01, 3.46, 1.6], [10.06, 8.38, 4.27], [0.18, 6.52, 11.88], [11.09, 11.69, 0.09], [7.81, 11.65, 1.96], [4.99, 1.0, 9.73], [11.7, 12.1, 7.57], [4.5, 11.96, 6.16], [0.55, 10.11, 12.06], [3.33, 2.21, 0.82], [8.68, 3.26, 1.9], [5.85, 2.66, 3.04], [0.32, 3.33, 3.45], [2.85, 10.34, 2.65], [3.74, 5.3, 4.71], [4.25, 9.47, 8.45], [0.3, 7.78, 7.33], [0.38, 7.19, 9.6], [5.68, 5.74, 7.74], [3.89, 7.44, 11.53], [0.06, 8.21, 1.19], [0.81, 3.56, 8.97], [7.96, 3.15, 11.85], [9.65, 4.22, 10.63], [11.88, 3.14, 5.68], [4.38, 11.04, 10.25], [3.99, 1.37, 2.92], [6.66, 10.4, 3.63], [1.95, 4.99, 3.24], [8.08, 8.5, 5.56], [1.77, 1.45, 3.86], [8.57, 5.2, 8.79], [7.87, 1.41, 2.98], [10.31, 0.71, 9.19], [10.16, 8.64, 1.97], [5.95, 4.28, 11.59], [6.44, 10.76, 6.84], [11.37, 10.12, 5.29], [2.37, 5.7, 11.99], [6.93, 6.49, 2.07], [8.12, 1.0, 8.61], [4.31, 9.12, 1.06], [10.5, 5.39, 0.15], [2.59, 4.84, 6.69], [4.21, 2.77, 11.0], [9.58, 11.26, 10.71], [11.66, 1.74, 0.01], [2.32, 2.53, 7.39], [5.71, 8.33, 2.8], [2.79, 10.74, 7.16], [1.37, 11.52, 8.84], [6.1, 6.45, 10.72], [7.54, 11.65, 11.95], [5.99, 3.52, 6.92], [9.61, 2.96, 5.82], [11.29, 11.85, 3.65], [4.56, 11.55, 3.79], [5.86, 7.67, 6.28], [11.28, 2.59, 10.15], [8.16, 3.14, 7.66], [5.85, 10.08, 11.86], [0.85, 1.24, 6.1], [7.4, 8.26, 11.51], [1.26, 9.42, 5.97], [10.08, 9.36, 8.07], [9.69, 6.41, 7.06], [2.2, 11.58, 11.13], [8.8, 7.14, 0.78], [5.52, 4.61, 1.54], [0.52, 9.59, 9.78], [1.13, 12.01, 2.46], [5.83, 4.17, 4.73], [2.29, 8.61, 4.11], [2.83, 7.91, 9.49], [7.13, 1.24, 10.7], [3.53, 5.81, 8.59], [4.31, 7.56, 4.54], [4.54, 1.69, 7.49], [7.47, 8.06, 8.48], [9.46, 0.94, 4.65], [2.66, 4.32, 10.17], [8.82, 11.52, 6.19], [0.85, 7.04, 3.17], [0.29, 4.89, 7.01], [3.19, 4.45, 1.43], [9.45, 5.15, 5.0], [7.75, 4.97, 3.54]]}}, "density": {"method": "It's an input.", "g_per_cm3": 2.37}, "pressure": {"method": "The static pressure at that density, in r²SCAN+rVV10 by our DFT code.", "known_error": "It was within 1.5 GPa of VASP's in 19 films. It depends on the quench, and isn't a prediction of a deposited film's stress.", "gpa": 0.1}, "thermal_conductivity": {"method": "Calculated by the harmonic theory of Allen and Feldman, in r²SCAN+rVV10 without spin, by our plane-wave PAW DFT code. That relaxed the cell's atoms again at its volume, to 0.003 eV/Å, and found its force constants by perturbation theory, at 500 eV and the k-point (¼, ¼, ¼). They were interpolated to 4×4×4 wavevectors, with the long-ranged forces of the Born charges. A mode's diffusivity sums its couplings to the others by the heat flux, and we gave that sum's delta function a Gaussian's standard deviation of 1.2 meV, which is four spacings of the lower half of the modes. The modes have Bose–Einstein statistics, and the structure is frozen at every temperature. Anharmonicity, the long free paths of sound waves, any electrons' heat and a film's interfaces are left out.", "known_error": "It failed its check, and can read far too low. For 17 films of silicon nitride, silicon and carbon at room temperature, it gave a median 0.7 of the measured value, and 0.4 to 1.0 for eight in ten. It told them apart no better than one constant does. Hydrogenated silicon came out at a third of the measured value, and a bulk diamond-like carbon at under a tenth. Three carbon films read 0.8 to 1.5 at room temperature, and 0.4 to 0.9 at 100 K.", "cautions": ["Some of these results are doubtful; see the notes after them."], "at_300_k_w_per_m_k": 0.845, "along_x_y_and_z_at_300_k_w_per_m_k": [0.892, 0.816, 0.827], "by_temperature_w_per_m_k": {"100 K": 0.483, "150 K": 0.651, "200 K": 0.749, "250 K": 0.808, "300 K": 0.845, "400 K": 0.886, "500 K": 0.906, "600 K": 0.918}, "notes_on_the_results": {"cautions": ["In this cell, halving or doubling the Gaussian changes the value at 300 K by 14%.", "In this cell, halving or doubling the Gaussian changes the value at 100 K by 22%."]}}, "dielectric_response": {"method": "Perturbation theory in r²SCAN+rVV10 by our DFT code, on a shifted 2×2×2 mesh, with the ions' part from the harmonic modes at Γ. One soft mode can dominate that part in a cell.", "known_error": "These weren't checked against measurements, and defect levels in a quenched cell's gap can inflate them. In 16 cells the electronic constant was a median 7% above that of a method in VASP, and the static one 11%.", "electronic_dielectric_constant": 15.8, "static_dielectric_constant": 16.7, "mean_born_charges_e": {"C": -3.0, "Si": 0.33}}, "run_times": ["r²SCAN+rVV10 relaxation, perturbation theory with a field and Allen–Feldman sums in our DFT code (100 atoms): 836 s on 16 vCPUs (AMD EPYC)."]}